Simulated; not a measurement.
{"material": "amorphous Ta₀.₈Hf₀.₂O₂.₄ on monolayer WSe₂", "family": "amorphous insulators on monolayer channels", "design": {"channel": "WSe2", "host": "Ta", "guest": "Hf", "share": 0.2, "nitrogen": 0}, "what": "one periodic stack of amorphous Ta₀.₈Hf₀.₂O₂.₄ and monolayer WSe₂, with two interfaces", "formula": "Hf7Ta28W12H8O88Se24", "method": "A stack is periodic, with one perfect trigonal prismatic sheet of 12 formula units between the two faces of a film of the insulator. The film was melted and quenched alone by the learned potential PET-MAD, with every mass set to 25 u, and four hydrogens on each face, which extra anions balance (two H₂O in an oxide). Restraints kept it within 21 Å, the anions apart, and each hydrogen on an anion near its face. That potential, with D3's dispersion, laid the sheet on the film and set the stack's height. Then r²SCAN+rVV10 relaxed its atoms for up to about eight steps at Γ, and r²SCAN at one other k-point lined up the sheet and the film's middle by the potentials at their atoms. The insulator's edges are medians over 6 cells of the glass alone, which PET-MAD quenched and r²SCAN relaxed. They are from PBE0 with 1/ε∞ of exact exchange, in one snapshot of PET-MAD's zero-point and 300 K vibrations. The sheet is cut from the 2H crystal, as r²SCAN+rVV10 relaxes that. Its edges are the free sheet's in HSE06, each moved as spin–orbit coupling moves r²SCAN's. The code is our DFT code, but for the crystal, the spin–orbit shifts and the glass's ε∞, which are VASP's.", "check_against_measurements": {"summary": "This method failed its check, against 20 barriers for holes by photoemission on MoS₂ and WS₂ of one or more layers. A change of insulator was 1.31 eV off (root mean square), where 0.5 was allowed and predicting no change gives 1.28. The values were 1.0 eV off, and the worst, one each of TiO₂ and ZnO, 2.5 eV. Three changes of channel on silica were 0.95 eV off, against 0.57. Six conduction edges by internal photoemission were from 0.4 eV too low to 1.4 eV too high. These figures are from before hydrogen was tethered to the anions in the melt. The channel's gap, which the barrier for electrons subtracts, is unchecked, as are the density, the permittivity and the bonds.", "properties": {}}, "caveats": ["The barriers rest on the dipoles of the film's faces, which the potential and the assumed amount of hydrogen set, and the standard errors leave that out. The potential feels no long-range field, and nothing keeps a film unpolarised. So a stack's barriers are for the film's middle, between faces whose own can differ by 2 eV. An insulator that is grown on a sheet may meet it quite differently, and its screening of the sheet's gap isn't included.", "A stack has a gap if r²SCAN gives it over 0.3 eV at its one k-point. The others are averaged in, and the mean is unsound if they are the majority.", "By our own rule, a cell is partly crystallised if its cations' strongest Bragg peak is over half a perfect crystal's. Glassy ones have 0.15 to 0.4 of it, and some lie between.", "The hybrid's gaps of these glasses can miss those of real films by about 2 eV either way. Silica's is 9.9 eV against a measured 8.9 (Afanas'ev and Stesmans, 2000).", "The quick quench leaves defects in some films, such as molecules of water, or silicon with under four anions."], "this_stack": {"electron_barrier_ev": 0.428, "hole_barrier_ev": 3.564, "r2scan_gap_at_one_k_point_ev": 1.848}, "mean_of_all_stacks": {"electron_barrier_ev": 0.631, "hole_barrier_ev": 3.361, "percent_with_a_gap": 100.0}, "partly_crystallised": false, "strongest_bragg_peak_of_the_cations": 0.301, "closest_pair_across_without_hydrogen": {"atoms": "Se–O", "angstrom": 2.81}, "hydrogens_on_no_anion": 0, "quench_ps": 13.8, "structure_from_learned_potential": {"lattice_angstrom": [[11.424, 0.0, 0.0], [-5.712, 9.894, 0.0], [0.0, 0.0, 27.19]], "sites_fractional": [["W", 0.1757, 0.6812, 0.0625], ["Se", 0.8437, 0.3482, 0.0004], ["Se", 0.8449, 0.3513, 0.1229], ["W", 0.3437, 0.0168, 0.0626], ["Se", 0.0122, 0.6838, 0.0001], ["Se", 0.0095, 0.6828, 0.1229], ["W", 0.1768, 0.1832, 0.0615], ["Se", 0.8449, 0.8512, 0.0004], ["Se", 0.8441, 0.849, 0.1229], ["W", 0.3431, 0.5159, 0.0616], ["Se", 0.0103, 0.1831, 0.0004], ["Se", 0.0116, 0.184, 0.1233], ["W", 0.5107, 0.8489, 0.0628], ["Se", 0.177, 0.5165, 0.0005], ["Se", 0.1773, 0.5155, 0.1235], ["W", 0.5112, 0.3508, 0.0616], ["Se", 0.1786, 0.0167, 0.0006], ["Se", 0.1766, 0.017, 0.1231], ["W", 0.6784, 0.6835, 0.0611], ["Se", 0.3441, 0.3499, 0.0002], ["Se", 0.3433, 0.3494, 0.1222], ["W", 0.8454, 0.0169, 0.0623], ["Se", 0.5104, 0.6838, 0.0008], ["Se", 0.5112, 0.6813, 0.123], ["W", 0.6779, 0.1838, 0.0625], ["Se", 0.3426, 0.8478, 0.0028], ["Se", 0.3434, 0.8494, 0.1237], ["W", 0.8456, 0.517, 0.0608], ["Se", 0.5109, 0.1828, 0.0015], ["Se", 0.511, 0.1849, 0.1233], ["W", 0.0109, 0.8499, 0.0616], ["Se", 0.6778, 0.5163, 0.9997], ["Se", 0.6804, 0.518, 0.1212], ["W", 0.0112, 0.3501, 0.0618], ["Se", 0.6777, 0.0162, 0.0024], ["Se", 0.6779, 0.0168, 0.1236], ["O", 0.7317, 0.7335, 0.4866], ["O", 0.2161, 0.721, 0.7637], ["O", 0.7516, 0.7211, 0.2998], ["Ta", 0.351, 0.96, 0.4], ["O", 0.7058, 0.606, 0.3893], ["Ta", 0.8981, 0.9654, 0.6952], ["O", 0.3429, 0.1647, 0.2707], ["O", 0.5219, 0.6447, 0.2592], ["Hf", 0.1943, 0.609, 0.5128], ["Ta", 0.8124, 0.4114, 0.3056], ["Ta", 0.0933, 0.5312, 0.7246], ["O", 0.6941, 0.3951, 0.7948], ["O", 0.1771, 0.4105, 0.7607], ["Ta", 0.5921, 0.5879, 0.3322], ["Ta", 0.6964, 0.8863, 0.3957], ["Ta", 0.3716, 0.518, 0.7199], ["O", 0.1816, 0.2756, 0.2888], ["O", 0.6494, 0.3288, 0.5471], ["O", 0.7223, 0.96, 0.8848], ["O", 0.9504, 0.2905, 0.3967], ["O", 0.1562, 0.0976, 0.5006], ["O", 0.7751, 0.1538, 0.5828], ["O", 0.7417, 0.2279, 0.4799], ["O", 0.6226, 0.6927, 0.5719], ["O", 0.5415, 0.7658, 0.4419], ["O", 0.2882, 0.0256, 0.3516], ["Ta", 0.5466, 0.6842, 0.507], ["O", 0.873, 0.4572, 0.873], ["O", 0.9012, 0.4112, 0.5967], ["Ta", 0.5081, 0.3135, 0.7862], ["O", 0.0391, 0.7813, 0.8082], ["Ta", 0.3809, 0.3618, 0.4335], ["O", 0.706, 0.0288, 0.3592], ["O", 0.7495, 0.0182, 0.4489], ["Ta", 0.4133, 0.8964, 0.5669], ["O", 0.4718, 0.282, 0.4614], ["O", 0.7918, 0.941, 0.5406], ["O", 0.5157, 0.6116, 0.6773], ["Ta", 0.9203, 0.2694, 0.6257], ["O", 0.6648, 0.4647, 0.3103], ["O", 0.2014, 0.4515, 0.5394], ["O", 0.014, 0.6342, 0.7055], ["O", 0.4475, 0.5149, 0.3908], ["O", 0.6695, 0.1828, 0.8498], ["O", 0.4355, 0.6587, 0.7723], ["O", 0.4144, 0.7316, 0.5326], ["O", 0.2107, 0.4878, 0.3533], ["O", 0.8355, 0.1214, 0.6734], ["O", 0.4607, 0.1665, 0.7479], ["Ta", 0.1873, 0.1252, 0.3285], ["Ta", 0.0604, 0.2416, 0.7934], ["O", 0.6105, 0.9633, 0.7872], ["O", 0.1678, 0.2075, 0.8294], ["O", 0.9992, 0.528, 0.5113], ["O", 0.4989, 0.9977, 0.9159], ["O", 0.5656, 0.0114, 0.525], ["Ta", 0.1478, 0.272, 0.525], ["Hf", 0.5452, 0.1834, 0.5003], ["O", 0.0604, 0.9185, 0.575], ["O", 0.0613, 0.9469, 0.3082], ["O", 0.3057, 0.2422, 0.3797], ["O", 0.0613, 0.2476, 0.6013], ["Ta", 0.1642, 0.9477, 0.5175], ["Ta", 0.0721, 0.7959, 0.7455], ["O", 0.9992, 0.3863, 0.6822], ["O", 0.9774, 0.808, 0.4931], ["O", 0.768, 0.2135, 0.7568], ["Hf", 0.9216, 0.7681, 0.3348], ["Ta", 0.5944, 0.0001, 0.8573], ["O", 0.0476, 0.145, 0.3569], ["O", 0.4596, 0.9192, 0.7179], ["O", 0.0664, 0.0721, 0.6631], ["O", 0.2269, 0.7876, 0.5445], ["O", 0.4585, 0.5093, 0.4895], ["O", 0.2346, 0.9108, 0.4522], ["O", 0.2689, 0.5961, 0.6942], ["O", 0.8338, 0.6223, 0.5721], ["O", 0.5621, 0.7424, 0.3508], ["O", 0.9467, 0.3513, 0.2992], ["O", 0.6983, 0.8944, 0.7044], ["Ta", 0.2228, 0.2175, 0.6359], ["O", 0.6753, 0.3003, 0.2574], ["Ta", 0.8322, 0.4748, 0.5441], ["O", 0.935, 0.25, 0.8358], ["O", 0.8443, 0.8638, 0.3881], ["O", 0.2153, 0.3241, 0.4592], ["O", 0.9244, 0.6001, 0.3062], ["Hf", 0.3656, 0.648, 0.39], ["Ta", 0.8276, 0.3411, 0.8175], ["O", 0.9647, 0.2019, 0.5096], ["Ta", 0.0595, 0.3205, 0.3427], ["Ta", 0.7748, 0.0844, 0.5197], ["O", 0.7906, 0.5198, 0.475], ["O", 0.4151, 0.2564, 0.8457], ["Ta", 0.4027, 0.8014, 0.7746], ["Hf", 0.7485, 0.1832, 0.4083], ["O", 0.4074, 0.8531, 0.8403], ["Ta", 0.5254, 0.3403, 0.2645], ["O", 0.2741, 0.3641, 0.6752], ["O", 0.5315, 0.4237, 0.2099], ["O", 0.4417, 0.425, 0.3016], ["O", 0.98, 0.4652, 0.7814], ["Hf", 0.6192, 0.7766, 0.6378], ["O", 0.3522, 0.1731, 0.6556], ["Hf", 0.8588, 0.807, 0.5573], ["O", 0.235, 0.9482, 0.7215], ["O", 0.366, 0.0441, 0.5355], ["O", 0.5974, 0.1331, 0.6754], ["Ta", 0.6751, 0.0626, 0.7188], ["O", 0.4489, 0.4211, 0.7563], ["O", 0.5217, 0.863, 0.613], ["O", 0.7474, 0.3274, 0.3651], ["O", 0.8247, 0.8582, 0.6319], ["O", 0.2769, 0.264, 0.5704], ["O", 0.3611, 0.8172, 0.372], ["O", 0.2518, 0.6159, 0.4461], ["O", 0.3563, 0.948, 0.6257], ["Ta", 0.3986, 0.0473, 0.6847], ["O", 0.9365, 0.8408, 0.7229], ["Ta", 0.8371, 0.6777, 0.4436], ["O", 0.9593, 0.0878, 0.7522], ["O", 0.9791, 0.7257, 0.3986], ["O", 0.5251, 0.0886, 0.4237], ["H", 0.273, 0.3514, 0.2825], ["H", 0.3448, 0.081, 0.2718], ["H", 0.5171, 0.5801, 0.2346], ["H", 0.5995, 0.7306, 0.2506], ["H", 0.3171, 0.2302, 0.8452], ["H", 0.9272, 0.5539, 0.8694], ["H", 0.818, 0.0161, 0.8792], ["H", 0.402, 0.9426, 0.9166]]}, "structure_after_r2scan": {"lattice_angstrom": [[11.424, 0.0, 0.0], [-5.712, 9.894, 0.0], [0.0, 0.0, 27.19]], "sites_fractional": [["W", 0.1898, 0.6423, 0.0681], ["Se", 0.8569, 0.3083, 0.0058], ["Se", 0.8582, 0.3109, 0.129], ["W", 0.3576, 0.9774, 0.0682], ["Se", 0.0253, 0.6439, 0.0058], ["Se", 0.0231, 0.6425, 0.129], ["W", 0.1899, 0.1427, 0.0672], ["Se", 0.8579, 0.8106, 0.0061], ["Se", 0.8574, 0.8094, 0.1291], ["W", 0.357, 0.4765, 0.0676], ["Se", 0.0231, 0.1427, 0.0059], ["Se", 0.0244, 0.1433, 0.1291], ["W", 0.5247, 0.8105, 0.0679], ["Se", 0.1904, 0.4765, 0.0063], ["Se", 0.1904, 0.4757, 0.1293], ["W", 0.5244, 0.3112, 0.0679], ["Se", 0.1913, 0.9763, 0.0061], ["Se", 0.1901, 0.9768, 0.1291], ["W", 0.6915, 0.6433, 0.0673], ["Se", 0.3575, 0.3103, 0.006], ["Se", 0.3551, 0.3084, 0.1284], ["W", 0.8575, 0.9767, 0.0679], ["Se", 0.5242, 0.6438, 0.0062], ["Se", 0.5248, 0.6433, 0.1287], ["W", 0.6907, 0.1436, 0.0681], ["Se", 0.3561, 0.8087, 0.0075], ["Se", 0.3573, 0.8098, 0.1294], ["W", 0.8587, 0.4765, 0.0667], ["Se", 0.5244, 0.1451, 0.0071], ["Se", 0.5241, 0.1449, 0.1297], ["W", 0.0242, 0.8098, 0.0676], ["Se", 0.6909, 0.4765, 0.0056], ["Se", 0.6948, 0.4777, 0.128], ["W", 0.0239, 0.3095, 0.0676], ["Se", 0.6913, 0.9772, 0.0068], ["Se", 0.6911, 0.9769, 0.1295], ["O", 0.7272, 0.7418, 0.4854], ["O", 0.2123, 0.7313, 0.7626], ["O", 0.747, 0.7327, 0.2986], ["Ta", 0.35, 0.9778, 0.3973], ["O", 0.7001, 0.6165, 0.3887], ["Ta", 0.8948, 0.9743, 0.6933], ["O", 0.3321, 0.1838, 0.2661], ["O", 0.5108, 0.657, 0.2599], ["Hf", 0.1916, 0.6239, 0.5111], ["Ta", 0.8082, 0.4252, 0.3035], ["Ta", 0.0886, 0.5392, 0.7247], ["O", 0.6883, 0.3981, 0.7972], ["O", 0.1752, 0.421, 0.7593], ["Ta", 0.5885, 0.5999, 0.331], ["Ta", 0.693, 0.8994, 0.3939], ["Ta", 0.3679, 0.5277, 0.719], ["O", 0.1779, 0.2947, 0.2873], ["O", 0.6445, 0.3412, 0.5447], ["O", 0.7284, 0.9523, 0.8773], ["O", 0.9492, 0.3025, 0.3952], ["O", 0.1537, 0.1132, 0.4994], ["O", 0.7712, 0.1628, 0.5812], ["O", 0.7397, 0.2413, 0.4784], ["O", 0.617, 0.7026, 0.5706], ["O", 0.539, 0.7792, 0.4408], ["O", 0.289, 0.0462, 0.3492], ["Ta", 0.5434, 0.6974, 0.5056], ["O", 0.8732, 0.4584, 0.8741], ["O", 0.8919, 0.4193, 0.5952], ["Ta", 0.5041, 0.3231, 0.7856], ["O", 0.0335, 0.7926, 0.8061], ["Ta", 0.3746, 0.3754, 0.4322], ["O", 0.7038, 0.043, 0.3575], ["O", 0.7458, 0.031, 0.4473], ["Ta", 0.4094, 0.9099, 0.565], ["O", 0.465, 0.2938, 0.4595], ["O", 0.7808, 0.9476, 0.5376], ["O", 0.5093, 0.6221, 0.6752], ["Ta", 0.9148, 0.2797, 0.6245], ["O", 0.6587, 0.4747, 0.3107], ["O", 0.1972, 0.4664, 0.5382], ["O", 0.0064, 0.6402, 0.7057], ["O", 0.4425, 0.5287, 0.3898], ["O", 0.6694, 0.1816, 0.8507], ["O", 0.4328, 0.6685, 0.7711], ["O", 0.4095, 0.7444, 0.5313], ["O", 0.2064, 0.5028, 0.3518], ["O", 0.8309, 0.1324, 0.6719], ["O", 0.4574, 0.1799, 0.745], ["Ta", 0.1848, 0.1408, 0.3255], ["Ta", 0.0567, 0.2498, 0.791], ["O", 0.606, 0.9684, 0.7848], ["O", 0.1628, 0.2118, 0.8257], ["O", 0.9964, 0.5398, 0.5105], ["O", 0.5151, 0.9807, 0.9192], ["O", 0.5615, 0.0252, 0.523], ["Ta", 0.1443, 0.287, 0.5238], ["Hf", 0.5407, 0.1963, 0.4978], ["O", 0.057, 0.9316, 0.5732], ["O", 0.0606, 0.9603, 0.3061], ["O", 0.2947, 0.2549, 0.3789], ["O", 0.0562, 0.259, 0.5996], ["Ta", 0.1607, 0.962, 0.5156], ["Ta", 0.0701, 0.8045, 0.7438], ["O", 0.9964, 0.398, 0.6806], ["O", 0.9747, 0.8238, 0.4908], ["O", 0.7613, 0.2209, 0.7563], ["Hf", 0.9193, 0.7814, 0.3319], ["Ta", 0.6, 0.9989, 0.8574], ["O", 0.0404, 0.1563, 0.3524], ["O", 0.4549, 0.9315, 0.7169], ["O", 0.0613, 0.0829, 0.6607], ["O", 0.2229, 0.8031, 0.5418], ["O", 0.4522, 0.5219, 0.4885], ["O", 0.2348, 0.9303, 0.4498], ["O", 0.2641, 0.6054, 0.6934], ["O", 0.8305, 0.6344, 0.57], ["O", 0.5588, 0.7564, 0.3498], ["O", 0.9426, 0.3648, 0.2974], ["O", 0.6946, 0.9041, 0.7021], ["Ta", 0.2189, 0.2286, 0.634], ["O", 0.6739, 0.3182, 0.2549], ["Ta", 0.8277, 0.4862, 0.5421], ["O", 0.9323, 0.2548, 0.8343], ["O", 0.8403, 0.8756, 0.387], ["O", 0.2093, 0.3397, 0.4576], ["O", 0.92, 0.6142, 0.3035], ["Hf", 0.3608, 0.6622, 0.3879], ["Ta", 0.8218, 0.3438, 0.819], ["O", 0.9601, 0.212, 0.5086], ["Ta", 0.0561, 0.3346, 0.34], ["Ta", 0.7699, 0.0961, 0.5177], ["O", 0.7905, 0.533, 0.4726], ["O", 0.407, 0.2579, 0.8435], ["Ta", 0.401, 0.8117, 0.7739], ["Hf", 0.7476, 0.1974, 0.4062], ["O", 0.4089, 0.8606, 0.8396], ["Ta", 0.5226, 0.3556, 0.262], ["O", 0.2703, 0.3728, 0.6744], ["O", 0.537, 0.4526, 0.2107], ["O", 0.4383, 0.4366, 0.3016], ["O", 0.9736, 0.4672, 0.7808], ["Hf", 0.6143, 0.7877, 0.6359], ["O", 0.3478, 0.1825, 0.6528], ["Hf", 0.8546, 0.8185, 0.5556], ["O", 0.2308, 0.9583, 0.7192], ["O", 0.3627, 0.0586, 0.534], ["O", 0.5938, 0.1433, 0.6736], ["Ta", 0.6701, 0.0714, 0.7176], ["O", 0.4481, 0.4337, 0.7555], ["O", 0.52, 0.8763, 0.6106], ["O", 0.7465, 0.3416, 0.3635], ["O", 0.8199, 0.8687, 0.6295], ["O", 0.2742, 0.2804, 0.5689], ["O", 0.3594, 0.8333, 0.3706], ["O", 0.2493, 0.6305, 0.4446], ["O", 0.3531, 0.959, 0.6241], ["Ta", 0.396, 0.0597, 0.6832], ["O", 0.9351, 0.8504, 0.7198], ["Ta", 0.8348, 0.6909, 0.4413], ["O", 0.9527, 0.0963, 0.7498], ["O", 0.9774, 0.7419, 0.3962], ["O", 0.5241, 0.1048, 0.4216], ["H", 0.2687, 0.3704, 0.2805], ["H", 0.3224, 0.0981, 0.256], ["H", 0.5086, 0.5992, 0.2328], ["H", 0.5791, 0.7476, 0.2508], ["H", 0.3092, 0.2313, 0.8435], ["H", 0.9237, 0.5553, 0.877], ["H", 0.8248, 0.9992, 0.8726], ["H", 0.4185, 0.9312, 0.9236]]}, "definitions": "The barrier for holes is the channel's valence edge less the insulator's, and that for electrons is the insulator's conduction edge less the channel's. By our own rule, the glass's valence edge passes over one filled level for every 20 anions, which in oxides usually puts it 0.2 to 0.7 eV under the highest, and with nitrogen can put it further. Its conduction edge passes over up to as many empty levels that are spread over fewer than ten atoms.", "run_times": ["r²SCAN and HSE06 on the channel in our DFT code, 2 runs (3 to 12 atoms): 24 to 45 s each on 16 vCPUs (AMD EPYC, Intel Xeon).", "melt, quench and vibrations of the glass with PET-MAD, 6 runs (102 atoms): 1,448 to 2,273 s each on 4 vCPUs (AMD EPYC).", "r²SCAN relaxation of the glass in our DFT code, 6 runs (102 atoms): 154 to 651 s each on 16 vCPUs (AMD EPYC, Intel Xeon).", "levels of the glass in our DFT code, once with HSE06 and twice with dielectric-dependent PBE0, 6 runs (102 atoms): 283 to 591 s each on 16 vCPUs (AMD EPYC, Intel Xeon).", "melt and quench of the film with PET-MAD, 16 runs (131 atoms): 1,069 to 2,166 s each on 4 vCPUs (AMD EPYC, Intel Xeon).", "relaxation of the sheet on the film with PET-MAD and D3, 16 runs (167 atoms): 312 to 773 s each on 4 vCPUs (AMD EPYC, Intel Xeon).", "r²SCAN+rVV10 relaxation of the stack in our DFT code, 16 runs (167 atoms): 87 to 355 s each on 16 vCPUs (AMD EPYC, Intel Xeon)."]}